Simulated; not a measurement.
{"material": "amorphous Si₅₄H₃₄N₁₂ at 2.168 g/cm³", "nominal_atomic_percent": {"H": 34.0, "N": 12.0, "Si": 54.0}, "how_its_cells_were_made": "Learned potentials (NEPs) cooled 6 melts of about 130 atoms (starting temperature 2600 to 3000 K) at 6 to 23 K/ps, at the stated density. Of several coolings of each, the amorphous one of lowest energy was annealed by the learned potential PET-MAD. The amorphous ones were 5 from NEP89 and 1 from the NEP fitted to PBEsol. VASP, in r²SCAN+rVV10 without spin, then relaxed each glass's atoms at 0 K. Springs hindered gas molecules from forming while it was hot. The density is an input. So fast a quench leaves far more dangling bonds than a real film has, and the composition may really crystallise or unmix.", "cell": "Number 1 of 6. One cell's values scatter about the glass's.", "atoms_in_the_cell": {"H": 44, "N": 16, "Si": 70}, "structure": {"method": "A learned potential's quench, last relaxed in r²SCAN+rVV10 by our DFT code.", "cubic_cell_side_angstrom": 11.961, "positions_angstrom": {"H": [[7.49, 10.93, 7.07], [6.22, 6.8, 5.76], [8.07, 9.97, 2.79], [11.78, 10.47, 3.33], [7.12, 9.21, 8.66], [5.87, 5.14, 7.12], [10.41, 2.53, 7.01], [10.04, 7.68, 7.41], [6.8, 8.23, 3.6], [6.27, 11.14, 3.13], [6.43, 8.73, 2.05], [7.77, 0.78, 6.64], [0.72, 1.68, 7.1], [11.67, 4.08, 3.71], [2.53, 8.43, 7.03], [2.63, 6.91, 4.9], [4.86, 9.48, 4.09], [6.68, 5.26, 9.35], [8.01, 0.66, 4.54], [11.16, 9.36, 5.36], [5.64, 10.11, 9.03], [11.62, 1.06, 9.1], [5.7, 2.76, 6.66], [0.56, 7.5, 6.44], [2.26, 9.89, 2.08], [11.85, 11.93, 6.6], [4.8, 6.49, 4.15], [8.29, 9.23, 5.11], [3.79, 8.84, 5.21], [5.22, 8.11, 0.16], [9.65, 9.71, 7.38], [5.36, 2.13, 4.56], [10.62, 7.14, 4.71], [0.01, 9.4, 1.44], [9.99, 4.07, 5.03], [2.86, 11.3, 3.12], [5.36, 4.24, 3.62], [1.2, 0.58, 2.06], [7.57, 4.03, 7.68], [6.3, 11.21, 5.04], [9.95, 0.49, 5.98], [3.58, 7.74, 2.46], [9.48, 10.76, 4.41], [5.83, 9.36, 6.62]], "N": [[7.45, 3.64, 5.07], [3.53, 2.33, 7.51], [1.54, 10.44, 5.26], [4.11, 9.69, 4.76], [8.65, 5.87, 6.25], [2.36, 11.68, 7.68], [8.26, 8.22, 5.06], [0.35, 9.71, 7.66], [8.75, 5.84, 3.51], [9.99, 8.28, 2.58], [7.98, 1.63, 7.16], [6.08, 8.29, 2.89], [5.1, 11.9, 7.3], [0.74, 8.13, 3.58], [0.29, 6.88, 1.18], [3.42, 0.53, 5.23]], "Si": [[2.52, 3.54, 4.31], [10.48, 0.12, 9.33], [7.26, 5.72, 0.37], [10.68, 1.39, 2.98], [1.03, 11.03, 6.8], [6.96, 7.73, 8.7], [1.9, 3.46, 0.83], [9.32, 0.24, 11.47], [2.49, 9.57, 0.65], [0.32, 9.59, 4.41], [0.17, 6.02, 5.98], [1.74, 7.34, 0.2], [4.57, 9.39, 11.68], [9.44, 0.27, 4.62], [11.95, 3.91, 11.64], [0.7, 5.13, 9.62], [2.59, 5.08, 2.54], [3.76, 6.15, 11.28], [2.08, 1.12, 0.98], [5.18, 11.53, 9.02], [9.28, 2.89, 1.8], [4.21, 1.19, 1.85], [5.21, 3.08, 0.89], [6.37, 3.17, 3.83], [6.79, 0.63, 10.27], [2.89, 11.09, 9.26], [7.53, 7.21, 6.33], [3.28, 8.81, 9.75], [9.06, 5.22, 1.89], [3.8, 1.71, 4.05], [3.6, 0.7, 6.94], [3.05, 3.82, 6.59], [1.75, 11.43, 11.3], [9.92, 6.84, 10.77], [11.81, 2.73, 6.53], [11.47, 10.88, 11.4], [2.68, 4.16, 10.66], [6.12, 10.81, 6.45], [0.25, 2.78, 4.22], [4.52, 5.2, 7.75], [5.64, 2.61, 10.6], [1.1, 7.53, 9.94], [7.12, 2.12, 1.91], [10.1, 6.22, 7.12], [10.5, 11.54, 1.44], [10.98, 5.82, 0.6], [10.72, 9.96, 8.38], [4.06, 3.21, 8.97], [11.06, 8.79, 10.33], [10.14, 2.46, 11.63], [1.04, 4.49, 7.42], [9.09, 3.36, 9.79], [1.24, 8.25, 7.75], [7.77, 7.52, 10.93], [9.15, 9.65, 1.83], [5.05, 5.44, 1.15], [8.51, 1.32, 8.77], [10.35, 5.21, 9.18], [9.38, 7.42, 3.97], [8.4, 9.68, 11.57], [7.16, 4.36, 10.46], [4.87, 7.07, 2.79], [6.17, 11.95, 1.9], [3.0, 10.94, 4.53], [6.43, 10.87, 11.84], [7.15, 3.04, 6.69], [1.44, 6.58, 4.03], [11.71, 8.16, 2.17], [4.67, 7.07, 9.15], [8.72, 4.8, 4.91]]}}, "density": {"method": "It's an input.", "g_per_cm3": 2.17}, "pressure": {"method": "The static pressure at that density, in r²SCAN+rVV10 by our DFT code.", "known_error": "It was within 1.5 GPa of VASP's in 19 films. It depends on the quench, and isn't a prediction of a deposited film's stress.", "gpa": 3.1}, "thermal_conductivity": {"method": "Calculated by the harmonic theory of Allen and Feldman, in r²SCAN+rVV10 without spin, by our plane-wave PAW DFT code. That relaxed the cell's atoms again at its volume, to 0.003 eV/Å, and found its force constants by perturbation theory, at 500 eV and the k-point (¼, ¼, ¼). They were interpolated to 4×4×4 wavevectors, with the long-ranged forces of the Born charges. A mode's diffusivity sums its couplings to the others by the heat flux, and we gave that sum's delta function a Gaussian's standard deviation of 1.2 meV, which is four spacings of the lower half of the modes. The modes have Bose–Einstein statistics, and the structure is frozen at every temperature. Anharmonicity, the long free paths of sound waves, any electrons' heat and a film's interfaces are left out.", "known_error": "It failed its check, and can read far too low. For 17 films of silicon nitride, silicon and carbon at room temperature, it gave a median 0.7 of the measured value, and 0.4 to 1.0 for eight in ten. It told them apart no better than one constant does. Hydrogenated silicon came out at a third of the measured value, and a bulk diamond-like carbon at under a tenth. Three carbon films read 0.8 to 1.5 at room temperature, and 0.4 to 0.9 at 100 K.", "at_300_k_w_per_m_k": 0.607, "along_x_y_and_z_at_300_k_w_per_m_k": [0.551, 0.628, 0.643], "by_temperature_w_per_m_k": {"100 K": 0.368, "150 K": 0.475, "200 K": 0.539, "250 K": 0.58, "300 K": 0.607, "400 K": 0.64, "500 K": 0.659, "600 K": 0.67}}, "dielectric_response": {"method": "Perturbation theory in r²SCAN+rVV10 by our DFT code, on a shifted 2×2×2 mesh, with the ions' part from the harmonic modes at Γ. One soft mode can dominate that part in a cell.", "known_error": "These weren't checked against measurements, and defect levels in a quenched cell's gap can inflate them. In 16 cells the electronic constant was a median 7% above that of a method in VASP, and the static one 11%.", "electronic_dielectric_constant": 12.7, "static_dielectric_constant": 16.1, "mean_born_charges_e": {"H": -0.45, "N": -2.91, "Si": 0.95}}, "run_times": ["r²SCAN+rVV10 relaxation, perturbation theory with a field and Allen–Feldman sums in our DFT code (130 atoms): 1,812 s on 16 vCPUs (AMD EPYC)."]}